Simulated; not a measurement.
{"formula": "EuZrS3", "space_group": "Pnma", "property": "altermagnetism and spin splitting", "method": {"name": "r²SCAN", "program": "dft", "known_error": "Its classing of a given order agreed with a second analysis for all 137 antiferromagnets in our tests, so it is as sure as the calculated order and structure."}, "notes": ["These values belong to the calculated collinear order, which may well not be the real one, and another order would have others.", "The remaining notes are on the crystal's structure and ground state.", "r²SCAN can make the volume of a compound of divalent Eu 5% too small.", "r²SCAN puts europium's filled 4f states too high, so the real gap may be much wider than r²SCAN's.", "r²SCAN can choose the wrong magnetic order, or give one to a crystal that really has none."], "caution": "Some of these results are doubtful; see the notes after them.", "structure": {"cell": {"a": 7.153, "b": 9.689, "c": 6.621}, "sites": [["Eu", "4c", 0.0924, 0.25, 0.4674], ["Zr", "4a", 0, 0, 0], ["S", "4c", 0.4733, 0.25, 0.6141], ["S", "8d", 0.192, 0.5571, 0.6837]], "relaxed_in": "r²SCAN", "starting_structure": "a calculated one from the Materials Project"}, "values": {"is_altermagnet": false, "largest_spin_moment_within_a_sphere_μB": 6.72, "best_other_order_less_best_altermagnet_meV_per_magnetic_atom": -3.6}, "ground_state": {"method": "r²SCAN", "program": "dft", "energy_above_hull_meV_per_atom": 0, "magnetic_order": "antiferromagnetic", "kind_of_order_is_decided_in_this_method": false}, "notes_on_the_results": {"notes": ["In the calculated order, spins are parallel out to 4.59 Å, and opposed in all of the Eu–Eu pairs at 5.04 Å and in none at 5.18 Å. The real crystal's pattern can be another.", "It isn't an altermagnet, since an inversion takes one spin's atoms to the other's, which makes the two spins' bands the same at every k-point. Of the orders that were searched, the best altermagnet lies within 4 meV per Eu of it, which is too close to rank. That compares the best order of each sort on the structure and k-points of the search's rougher runs, and so leaves out what each gains by relaxing.", "The remaining notes are on the crystal's structure and ground state.", "The magnetic order is undecided, since the lowest states are too close to rank with confidence."]}}